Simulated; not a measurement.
{"formula": "Sr3Cu2Sc2O5S2", "space_group": "I4/mmm", "property": "the gap and the moments in a hybrid functional", "method": {"name": "a hybrid functional, starting from the crystal as relaxed in r²SCAN", "program": "dft", "settings": {"hybrid": "r2SCAN0"}, "run_in": "r²SCAN0", "as_run": ["The DFT code calculated the crystal as relaxed in r²SCAN, with no atom moved, in r²SCAN0, which has 25% exact exchange at every range, with the rest of exchange and correlation from r²SCAN."], "in_general": "Bands and any moments are made self-consistent in the hybrid from the ground state's magnetic order, with atoms held and without spin–orbit coupling. The less a crystal screens, the more exact exchange it needs. In our tests against 125 nonmagnetic solids' measured gaps, HSE06 was mostly nearer where PBE0 gave under 5 eV, which averaged 0.5 too wide. PBE0 was nearer above. Beyond 6.5 eV both fell short. The DFT code gives the levels and the moments, and our own scripts find the band edges among them."}, "notes": ["The DFT code calculated the crystal as relaxed in r²SCAN, with no atom moved, in r²SCAN0, which has 25% exact exchange at every range, with the rest of exchange and correlation from r²SCAN."], "values": {"band_gap_by_r²SCAN0_in_eV": 4.16}, "structure": {"cell": {"a": 4.068, "c": 25.936}, "sites": [["Sr", "2a", 0, 0, 0], ["Sr", "4e", 0, 0, 0.1445], ["Cu", "4d", 0, 0.5, 0.25], ["Sc", "4e", 0, 0, 0.4237], ["O", "2b", 0, 0, 0.5], ["O", "8g", 0, 0.5, 0.0864], ["S", "4e", 0, 0, 0.3009]], "relaxed_in": "r²SCAN", "starting_structure": "a measured one from the Crystallography Open Database"}, "notes_on_the_results": {"notes": ["Band gap (r²SCAN0): 4.16 eV, direct, at Γ. r²SCAN's own gap is 2.26 eV, and direct."]}, "run_times": {"this_calculation": ["r²SCAN0 single point with band energies (14 atoms, 49 k-points, bands at 1 k-point): 38 s on 16 vCPUs (AMD EPYC)."]}}